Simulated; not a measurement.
{"formula": "YMn2Ga5", "space_group": "I4/mmm", "property": "magnetic moments under pressure", "method": {"name": "r²SCAN, from cells of slightly less and more volume with the shape and atoms relaxed, at 0 K", "program": "dft", "known_error": "In our tests of r²SCAN on three strongly magnetic metals, the net moment's fall with pressure was within 12% of the measured one in two of them, but three times too small in YFe₂, and in 29 crystals whose d ln m/d ln V was 1 or more, another meta-GGA found no magnetic order in half, and typically differed by a factor of two in the rest."}, "notes": ["The remaining notes are on the crystal's structure and ground state.", "r²SCAN can give a metal moments that are too large, or that the real one lacks, and can choose the wrong order."], "structure": {"cell": {"a": 4.089, "c": 15.967}, "sites": [["Y", "2a", 0, 0, 0], ["Mn", "4e", 0, 0, 0.2418], ["Ga", "2b", 0, 0, 0.5], ["Ga", "8g", 0, 0.5, 0.141]], "relaxed_in": "r²SCAN", "starting_structure": "a calculated one from the Alexandria database"}, "values": {"log_moment_slope_with_log_volume": 0.67, "hydrostatic_bulk_modulus_GPa": 82.6}, "ground_state": {"method": "r²SCAN", "program": "dft", "energy_above_hull_meV_per_atom": 54, "magnetic_order": "antiferromagnetic"}, "notes_on_the_results": {"notes": ["With 2% less and more volume (steps of 0.02 in ln V), and the shape and atoms relaxed, in the same magnetic order, the pressure changes by +1.72 and −1.58 GPa, which is a bulk modulus of 82.6 GPa. Each 1% of volume changes a by 0.35% and c by 0.30%.", "The integral of the spin density's size, which is 0.99 μB per atom, changes by −1.36% when squeezed and by +1.31% when stretched, so d ln m/d ln V is 0.67."]}, "run_times": {"this_property": ["r²SCAN relaxation in a fixed cell, 5 runs (16 atoms, 324 k-points, spin-polarised): from 23 s (4 steps) to 47 s (2 steps) on 16 vCPUs, summing to 2.5 min."]}}